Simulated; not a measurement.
{"formula": "Sr2InGaO5", "space_group": "Cmc2_1", "property": "Bader charges", "method": {"name": "r²SCAN, with Bader's analysis of the density", "program": "our DFT code", "known_error": "In our tests on over 100 crystals, our DFT code's and VASP's mean charges of an element differed by 0.01 e in the median, and by about 0.3 e at most, in perchlorates, where our DFT code's match a calculation with all the electrons."}, "notes": ["Sites are numbered by element in the order of the structure's list, and are given only where an element's atoms differ by 0.05 e or more.", "A Bader charge is not an oxidation state: in a salt it's usually smaller, and in an alloy it also counts how the atoms share the space.", "Our own script averages the atoms' charges, and gives any maximum of the density on a bond between two like atoms of a non-metal or metalloid to those atoms.", "The remaining notes are on the crystal's structure and ground state.", "The gap in r²SCAN is typically 20 to 30% too narrow, by our tests."], "values": {"mean_charges_e": {"Sr": 1.59, "In": 1.88, "Ga": 1.87, "O": -1.38}, "charges_of_unlike_sites_e": {"O1": -1.34, "O2": -1.38, "O3": -1.37, "O4": -1.42, "O5": -1.42}, "mean_basin_volumes_Å3": {"Sr": 15.7, "In": 12.1, "Ga": 8.7, "O": 14.1}}, "structure": {"cell": {"a": 3.286, "b": 14.198, "c": 10.529}, "sites": [["Sr", "4a", 0, 0.1184, 0], ["Sr", "4a", 0, 0.1324, 0.4251], ["In", "4a", 0, 0.2177, 0.7047], ["Ga", "4a", 0, 0.4948, 0.2376], ["O", "4a", 0, 0.0539, 0.6758], ["O", "4a", 0, 0.2868, 0.0685], ["O", "4a", 0, 0.2955, 0.3385], ["O", "4a", 0, 0.3764, 0.6962], ["O", "4a", 0, 0.5002, 0.9121]], "relaxed_in": "r²SCAN", "starting_structure": "a calculated one from the Alexandria database"}, "ground_state": {"method": "r²SCAN", "program": "our DFT code", "energy_above_hull_meV_per_atom": 21, "magnetic_order": "none"}, "run_times": {"this_property": ["Our DFT code, r²SCAN single point with Bader charges (18 atoms, 180 k-points): 52 s on 4 vCPUs (AMD EPYC)."]}}